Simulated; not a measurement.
{"formula": "Ra2CuO3", "space_group": "Immm", "property": "magnetic ordering temperature, exchange couplings and magnons", "method": {"name": "r²SCAN linear response, with a classical Monte Carlo", "program": "The DFT code and UppASD 6.0.2", "known_error": "On insulators it came within a fifth of the measured ordering temperature for 10 of 16 in our first test, but within a quarter for only 3 of 11 in a second, where it gave 0.5 to 5 times the measured one."}, "notes": ["The spins are turned slightly, with all the electrons free to relax, and the energy is mapped on E = −Σ J e·e over pairs of unit vectors, so a positive J favours parallel spins.", "The response is on a k-mesh of 135 points, with 132 empty bands and a smearing of 0.05 eV.", "The response leaves out the U with which the crystal was relaxed.", "The Curie–Weiss temperature is much rougher than an ordering temperature, and can have the wrong sign where couplings compete.", "A coupling's neighbours are the number of such pairs that an atom of its first site has, on average.", "With the same couplings, quantum spins S would have mean-field and Curie–Weiss temperatures (S + 1)/S times as large as these classical ones.", "On Cu, r²SCAN's magnons are probably too high, as Sr₂CuO₂Cl₂'s are by over half.", "The values leave out spin–orbit coupling.", "The remaining notes are on the crystal's structure and ground state.", "Nearly all the compounds of Ra from which the hull is built are copies of like elements' compounds, so a missing competing phase is likelier than usual.", "In our tests on ten oxides and oxychlorides of divalent Cu, the gap in r²SCAN with a U missed measured ones by 0.4 eV on average, and was from 1.0 too narrow to 0.4 too wide.", "r²SCAN+U can choose the wrong magnetic order, or give one to a crystal that really has none."], "caution": "Some of these results are doubtful; see the notes after them.", "structure": {"cell": {"a": 3.919, "b": 4.202, "c": 13.456}, "sites": [["Ra", "4i", 0, 0, 0.3549], ["Cu", "2a", 0, 0, 0], ["O", "2d", 0.5, 0, 0.5], ["O", "4i", 0, 0, 0.1434]], "relaxed_in": "r²SCAN+U (U = 3 eV on Cu)", "starting_structure": "a guess, made by putting other elements into another crystal's structure, with its cell estimated from like compounds, by learned potentials and a fit to DFT's volumes"}, "values": {"neel_temperature_K": null, "mean_field_temperature_K": 396, "curie_weiss_temperature_K": -284, "model_keeps_the_order": true, "magnon_bandwidth_meV": 492, "fastest_magnon_speed_km_per_s": 310, "mean_spins_with_what_they_induce_μB": {"Cu": 0.48}, "chief_couplings": [{"pair": "Cu–Cu", "distance_Å": 3.92, "neighbours": 2, "spins": "opposed", "J_meV": -0.03}, {"pair": "Cu–Cu", "distance_Å": 4.2, "neighbours": 2, "spins": "opposed", "J_meV": -43.6}, {"pair": "Cu–Cu", "distance_Å": 5.75, "neighbours": 2, "spins": "parallel", "J_meV": -0.06}, {"pair": "Cu–Cu", "distance_Å": 5.75, "neighbours": 2, "spins": "parallel", "J_meV": -0.02}, {"pair": "Cu–Cu", "distance_Å": 7.32, "neighbours": 8, "spins": "half opposed", "J_meV": -0.02}, {"pair": "Cu–Cu", "distance_Å": 8.4, "neighbours": 2, "spins": "parallel", "J_meV": 8.2}]}, "ground_state": {"method": "r²SCAN+U", "program": "dft", "energy_above_hull_meV_per_atom": 0, "magnetic_order": "antiferromagnetic"}, "notes_on_the_results": {"notes": ["In this calculation it is an insulator.", "All of one atom's couplings add up to: Cu +102 meV. In such a sum each counts as positive where it favours this order. The model fades them out between 7 and 14 Å, and each sum is of the faded ones, though the chief couplings are given whole. In the model, parallel spins lie 88 meV per spin above this order, with the structure held.", "In the model this order is stable against every small turn, so no spiral, canting or other order lies lower.", "In a classical Monte Carlo (UppASD) it orders at 14 K, against 396 K in mean field. Its couplings of over a twentieth of the strongest join the spins only into chains. The Monte Carlo's figure then rests on what little holds the order together, and on the shape of the sample that was simulated, so it isn't given as a value. Whether and where the real crystal orders would also depend on quantum fluctuations and on the anisotropy, which is left out.", "The magnons are from linear spin-wave theory without anisotropy. The long waves' speed in the slowest direction couldn't be settled."]}, "run_times": {"this_property": ["r²SCAN single point (12 atoms, 64 k-points, spin-polarised, light settings): 82 s on 4 vCPUs (Intel Xeon).", "r²SCAN single point with exchange couplings (12 atoms, 135 k-points, spin-polarised): 4.3 min on 16 vCPUs (Intel Xeon).", "UppASD, classical Heisenberg Monte Carlo temperature scan with the model's ground state and spin waves (2 spins and 102 couplings per cell, supercells of some thousands of spins): 25 s on 16 vCPUs (AMD EPYC).", "Together these used 81 vCPU-minutes."]}}